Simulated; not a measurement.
{"formula": "CaAlTaO5", "space_group": "C2/c", "property": "surface energy and band edges", "of": {"face": "(0 0 1)", "termination": "half a plane of CaAlO, with O at 0.92 Å beneath it as cut"}, "method": {"name": "r²SCAN on a slab, with HSE06 for the band edges that are marked so", "program": "dft", "known_error": "In our tests on ten faces, ionisation energies were on average 0.4 eV off in HSE06 and 0.8 in r²SCAN, and up to 1.1 and 1.7 too low (MgO), and seven faces' affinities 0.3 and 0.4 eV off on average, and up to 0.9 and 1.2; the surface energy is untested."}, "notes": ["The band edges are the crystal's own, and leave out the face's states in the gap.", "The cut leaves half of one plane on each side, and a face that ends in a whole plane can have very different values.", "The cut breaks 10.0 Ca–O (2.43 to 2.72 Å), 6.7 Al–O (1.75 to 1.76 Å) and 3.3 Ta–O (1.96 Å) bonds per nm², for the two new faces together.", "The slab is bare and stoichiometric. A learned potential (PET-OMat) chose its cut and starting positions, from which r²SCAN relaxed it, with its middle held. A reconstruction may have been missed.", "The values leave out spin–orbit coupling.", "The remaining notes are on the crystal's structure and ground state.", "In a wide-gap oxide of Ti, V, Nb, Ta, Mo or W, the gap in r²SCAN is typically 0 to 15% below the measured edge of absorption, by our tests."], "caution": "Some of these results are doubtful; see the notes after them.", "values": {"surface_energy_J_per_m2": 1.32, "ionisation_energy_eV": 6.99, "electron_affinity_eV": 2.51, "ionisation_energy_hse06_eV": 7.78, "electron_affinity_hse06_eV": 2.19, "gap_at_face_eV": 4.06, "filled_surface_states_above_valence_top_eV": 0.43, "tensile_surface_stress_averaged_over_directions_N_per_m": 2.7, "outer_atoms_move_out_from_slab_middle_A": {"Al": -0.97, "O": -0.2, "Ca": -0.64}}, "structure": {"cell": {"a": 6.719, "b": 8.939, "c": 7.368, "beta": 114.4}, "sites": [["Ca", "4e", 0, 0.3325, 0.25], ["Al", "4e", 0, 0.6835, 0.25], ["Ta", "4a", 0, 0, 0], ["O", "4e", 0, 0.0744, 0.25], ["O", "8f", 0.1037, 0.2038, 0.6128], ["O", "8f", 0.1913, 0.4419, 0.9127]], "relaxed_in": "r²SCAN", "starting_structure": "a calculated one from the Materials Project", "slab": {"atoms": 96, "thickness_A": 20.1, "surface_cell": {"a": 6.72, "b": 8.94, "gamma": 90.0}}}, "ground_state": {"method": "r²SCAN", "program": "dft", "energy_above_hull_meV_per_atom": 7, "magnetic_order": "none"}, "notes_on_the_results": {"notes": ["Relaxing forms new Al–O bonds of 1.77 Å in place of severed ones.", "It moves Al atoms by up to 1.9 Å, so the values are of a face that has rearranged, and may no longer end as it was cut."]}, "run_times": {"this_property": ["The learned potential PET-OMat, first guess at the structure, which DFT may not use (16 atoms): 9 s on 4 vCPUs (Intel Xeon).", "The learned potential PET-OMat, screening and relaxations of candidate slabs, 3 runs (at most 128 atoms): from 3.4 min (1 face) to 23 min (15 faces) on 16 vCPUs (AMD EPYC), summing to 32 min.", "r²SCAN relaxation in a fixed cell, 6 runs (cell with vacuum): from 23 s (64 atoms, 6 k-points, 5 steps) to 77 s (96 atoms, 6 k-points, 8 steps) on 16 vCPUs (AMD EPYC), summing to 4.4 min.", "r²SCAN single point, 9 runs (cell with vacuum): from 11 s (48 atoms, 6 k-points) to 47 s (96 atoms, 9 k-points) on 16 vCPUs (AMD EPYC), summing to 3.8 min.", "r²SCAN single point, 3 runs: from 5 s (16 atoms, 64 k-points) to 19 s (16 atoms, 60 k-points) on 4 vCPUs, summing to 37 s.", "r²SCAN single point with band energies, 3 runs (cell with vacuum): from 54 s (64 atoms, 12 k-points, bands at 29 k-points) to 2.3 min (96 atoms, 9 k-points, bands at 16 k-points) on 16 vCPUs (AMD EPYC), summing to 4.6 min.", "r²SCAN single point with band energies, 2 runs (16 atoms, bands at 1 k-point): 8 s (45 k-points) and 9 s (30 k-points) on 4 vCPUs (AMD EPYC).", "HSE06 single point with band energies (16 atoms, 30 k-points, bands at 2 k-points): 17 s on 16 vCPUs (Intel Xeon).", "HSE06 single point, 3 runs (cell with vacuum): from 7.0 min (48 atoms, 6 k-points) to 94 min (64 atoms, 6 k-points) on 16 vCPUs (AMD EPYC), summing to 2.8 h.", "Together these used 56 vCPU-hours.", "These runs were for 3 cuts of its faces together."]}}